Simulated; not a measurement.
{"formula": "Tm2S3", "space_group": "Ia-3", "property": "relaxed structure and ground state", "method": {"name": "r²SCAN", "program": "VASP 6.6.1", "in_general": "The crystal is relaxed with density functional theory in VASP, a plane-wave PAW code, using r²SCAN, a meta-GGA functional, with spin. DFT starts from a learned potential's guess (PET-MAD or PET-OMat) where that lies near the starting structure, and from the starting structure too where the guess goes far. A few collinear magnetic orders are tried wherever a moment survives, and the relaxation keeps the starting symmetry unless such an order lowers it. All this is at 0 K, for perfectly ordered crystals, without zero-point energy, spin–orbit coupling, a Hubbard U or long-range dispersion forces. VASP gives the energies, forces and stresses, and our own optimiser moves the atoms and the cell, with the stress corrected for the finite cutoff.", "caveats": ["Tm's empty 4f level may really lie below the conduction band, and narrow the gap.", "Holding 4f in the core leaves false steps in formation energy. Beyond La's own error against measurement, our sesquioxides in plain r²SCAN are bound too weakly by 0.4 eV for each Pr, 0.2 for Nd and 0.1 for Sm, Gd or Lu, and too strongly by 0.1 for Tb to Er and 0.25 for Tm.", "The steps are smaller in halides and alloys. The energy above competing phases mostly cancels these steps. A frozen 4f shell overstates the lanthanides' contraction. In our r²SCAN tests against measured cells, insulators' volumes were typically 2% too large with Pr or Nd and 1 to 2% too small with Dy to Tm, against 0.5% too large with Y, La or Lu.", "Our PAW files hold the 4f electrons of Tm in the core, as those of a trivalent ion, so its 4f moments and levels are left out unless a method treats that shell by name."]}, "notes": ["Tm is calculated as trivalent, with its 4f electrons held in the core, so their moment and levels are left out."], "values": {"volume_Å3_per_atom": 24.34, "density_g_per_cm3": 5.92, "band_gap_eV": 2.64, "least_direct_gap_eV": 2.64, "magnetic_order_without_4f_moments": "none"}, "structure": {"cell": {"a": 12.487}, "sites": [["Tm", "8a", 0, 0, 0], ["Tm", "24d", 0.2979, 0, 0.25], ["S", "48e", 0.0893, 0.1433, 0.6335]], "relaxed_in": "r²SCAN", "starting_structure": "a measured one from the Crystallography Open Database", "before_relaxation": {"space_group": "Ia-3", "cell": {"a": 12.489}, "sites": [["Tm", "8a", 0, 0, 0], ["Tm", "24d", 0.2978, 0, 0.25], ["S", "48e", 0.0891, 0.1438, 0.6334]]}}, "measured": ["Measured at an unlisted temperature: a = 12.489 Å (Zhurnal Neorganicheskoi Khimii 35, 869, 1990; COD 1537163). The relaxed volume is 0.1% smaller. In the measured cell, the relaxed fractional coordinates put every atom within 0.01 Å of its measured place."], "notes_on_the_results": {"notes": ["Relaxed Tm₂S₃: space group Ia-3, 40 atoms in the primitive cell, 24.34 Å³ per atom, 5.92 g/cm³", "Neighbours: Tm1 has 6 S at 2.69 Å [TmS₆ octahedron, angles 83 to 97°]. Tm2 has 6 S (2 at 2.69, 2 at 2.70 and 2 at 2.71 Å). S has 4 Tm (2 at 2.69, 1 at 2.70 and 1 at 2.71 Å).", "Formation energy: −2.403 eV per atom, from hcp Tm (space group P6_3/mmc; taken without spin, though weak 5d moments would lower it by about 25 meV per atom) and orthorhombic S₈ (space group Fddd).", "Holding 4f in the core leaves false steps in formation energy. Beyond La's own error against measurement, our sesquioxides in plain r²SCAN are bound too weakly by 0.4 eV for each Pr, 0.2 for Nd and 0.1 for Sm, Gd or Lu, and too strongly by 0.1 for Tb to Er and 0.25 for Tm. The steps are smaller in halides and alloys. The energy above competing phases mostly cancels these steps. A frozen 4f shell overstates the lanthanides' contraction. In our r²SCAN tests against measured cells, insulators' volumes were typically 2% too large with Pr or Nd and 1 to 2% too small with Dy to Tm, against 0.5% too large with Y, La or Lu. Tm's empty 4f level may really lie below the conduction band, and narrow the gap.", "Magnetism: no moments survive from a start with parallel spins. Tm's 4f moment is left out, since its 4f electrons are held in the core.", "Band gap (r²SCAN): 2.64 eV, direct, at Γ."]}, "run_times": {"this_calculation": ["The learned potential PET-OMat, first guess at the structure, which DFT may not use (40 atoms): 7 s on 4 vCPUs (Intel Xeon).", "VASP, r²SCAN single point (40 atoms, 2×2×2 k-mesh, spin-polarised, light settings): 10 min on 4 vCPUs (AMD EPYC).", "VASP, r²SCAN single point (40 atoms, 3×3×3 k-mesh): 4.2 min on 16 vCPUs (AMD EPYC).", "The learned potential PET-OMat, finite-difference Hessian to precondition DFT's relaxation (40 atoms): 9 s on 4 vCPUs (Intel Xeon).", "VASP, r²SCAN relaxation (40 atoms, 2×2×2 k-mesh, 4 steps): 8.6 min on 16 vCPUs (AMD EPYC).", "VASP, r²SCAN single point with band energies (40 atoms, 3×3×3 k-mesh, bands at 10 k-points): 7.9 min on 16 vCPUs (AMD EPYC).", "Together these used 6.2 vCPU-hours."]}}